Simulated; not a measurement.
{"fragment": "O2", "formula": "O2", "covered_by": "CH3*, 6 in the cell, or 5.9 a nm²", "face": "Ru(0001)", "about": "Part of a network of reactions for the thermal atomic layer deposition of Ru on itself. The slab was cut from the crystal at rev-vdW-DF2's lattice (a = 2.711, c = 4.276 Å), and is 6.4 Å thick, with its lowest 50% of atoms held. In rev-vdW-DF2's tests of this slab with Cl, CO and an adatom, a finer k-mesh than the energies' moved an energy of adsorption by up to 0.01 eV (0.5%), a wider cell (where the site was the same) by 0.01 eV (0.6%), and more held layers by 0.07 eV (3.3%), where the percentages are of those energies' mean size.", "method": "Plane-wave PAW DFT in our DFT code. rev-vdW-DF2 made the structures and vibrations, from starts that learned potentials proposed, and r²SCAN+rVV10, optB88-vdW and RPBE are single points on those structures. optB88-vdW is close kin to rev-vdW-DF2, so their agreement shows little. RPBE has no dispersion, so it binds large fragments too weakly, to the slab and to each other. A star marks what is adsorbed. Energies are electronic, with no zero-point energy unless they say so. PET-MAD ran with D3 dispersion. The slab is Ru64, with its lowest 32 atoms held, in a cell of 1.02 nm² by 22.5 Å, with a dipole correction. Its k-mesh is 2×2 shifted for structures and 3×3 shifted for energies, which are extrapolated from a Gaussian smearing of 0.2 eV. Each energy had a search for lower electronic states. rev-vdW-DF2's also tested for a magnet, and the other methods have spin only where it found one. In a bond or a structure the slab's atoms are marked (s) and the layer's (l), and z is from the slab's highest atom under the layer alone. Atoms count as bonded within 1.22 times the sum of their covalent radii plus 0.1 Å, and hollows of different stacking aren't told apart. Wavenumbers are with the slab held still, so by the reduced mass the stretch of a bond to one of its atoms is too low, by up to about half where that atom is much the lighter. The layer is held still too, so the stretch of a heavy atom's bond to one of its light atoms can be several times too low. The layer's copies are spectators, and whatever the equation names is added to them. Every structure has that same count, which stay whole on the slab but are arranged anew, and its energy is taken against the layer alone, as its own search arranged it, which needn't be the lowest way. What is added can squeeze the spectators into the rest of a small cell, which can cost more than on a wide face at this coverage. Only a metal atom that is added, bare or in a complex, may bond to spectators, and not if one of its ligands is their like. Any other bond to one counts as another species, and so as another step. Whether such a layer would form, or last at a process's temperature, isn't tested here.", "the_layer_alone_in_rev-vdW-DF2": {"copies_by_their_bonds": {"C to 3 Ru": 4, "C to 2 Ru": 2}}, "known_errors": ["Against 9 binding energies of H, O and small molecules on Ru, Rh and Ir, derived from measurements, the mean absolute error was 0.33 eV (29% of the mean size) in rev-vdW-DF2, 0.49 (43%) in r²SCAN+rVV10, 0.33 (29%) in optB88-vdW and 0.29 (25%) in RPBE. In rev-vdW-DF2, all of them were too strong. RPBE's error is mostly that of NH₃ and two alkanes, which it binds too weakly or not at all. In rev-vdW-DF2, 7 differences between them of over 0.2 eV (0.61 on average) were 25% off, and 100% had the right sign. So rev-vdW-DF2 missed our pass mark (0.2 eV and 25%, with differences under 50% off and 85% right in sign). Trends between faces are barely tested. No measured case had a halogen, a precursor or a large ligand, or was on Mo or a compound.", "That check is of clean faces. Among spectators only two values were checked, water's binding among O on Ru and CO's barrier to burning among O on Rh (with 0.44 of a layer, against the measured 0.5), and the mean absolute error was 0.18 eV (20% of the mean size) in rev-vdW-DF2, 0.33 (37%) in r²SCAN+rVV10, 0.18 (21%) in optB88-vdW and 0.27 (30%) in RPBE. These are too few for a pass.", "A lower arrangement may exist. A fragment that is no step's reactant has seldom had such a start.", "Of 161 random states and tops on covered faces, a search twice as long from another seed found one lower by over 0.1 eV for 29 (18%), by 1.12 eV at most, and only a higher one for 25. It found one for 1 of the 2 that had none.", "In 14 random cases with no spin in the narrower cells, VASP's r²SCAN+rVV10 gave the saddles' heights over their two ends within 0.008 eV of this program's on average (1.0% of their mean size), and 0.04 eV at worst."], "search": "The learned potential PET-MAD relaxed 56 starts, and then 32 changes to the lowest. The starts brought the free molecule down onto the layer or into a hole in it, or took its poses from the clean face, so a lower form may lie behind a barrier. One more had DFT's state on the clean face, held while the spectators settled. Some were set aside, as it broke up (5 starts). Another learned potential relaxed the lowest again. DFT relaxed 6 of the proposed structures.", "reaction": "O2(g) → O2*", "its_energy_eV": {"covered": {"rev-vdW-DF2": -2.33, "r²SCAN+rVV10": -2.19, "optB88-vdW": -2.51, "RPBE": -1.59, "range": "0.92 eV, 43% of their mean size (0.32 eV without RPBE)", "signs": "agree"}}, "in_rev-vdW-DF2": {"bonded": "O to 1 Ru (×2)", "bonds_to_the_slab_Å": {"O1–Ru(s)": [1.97], "O2–Ru(s)": [1.99]}, "own_bonds_Å": {"O1–O2": 1.44}, "bader_charge_e": -0.88, "bader_charges_e": {"O1": -0.44, "O2": -0.44}, "work_function_eV": {"the_layer_alone": 3.84, "with_it": 4.5}, "wavenumbers_cm-1": "131 198 229 425 498 663", "to_the_nearest_spectators_Å": ["O2–H(l) 2.30", "O1–H(l) 2.65", "O1–H(l) 2.90"], "structure_Å": "O1 0.00 0.00 1.91; O2 0.66 1.28 1.91; Ru(s) -0.34 -0.46 0.02; Ru(s) 0.96 1.81 0.02; H(l) 2.85 1.58 2.53; H(l) -2.16 1.52 2.08; H(l) 2.79 -0.76 2.12"}, "notes": ["So that value says nothing of the layer's effect, and isn't given."], "doubts": ["Some of these results are doubtful; see the notes after them."], "notes_on_the_results": {"doubts": ["In rev-vdW-DF2 1 of 6 starts of O2* didn't stay as they were. The lowest of those became 2 O*, 1.91 eV below the given state, which may be short-lived."]}, "run_times": ["a search for a fragment's layers with the learned potential PET-MAD (120 atoms): 2,572 s on 16 vCPUs (AMD EPYC).", "anneals by molecular dynamics, and relaxations with a learned potential, and not DFT (88 atoms): 100 s on one shared H100.", "relaxations with a learned potential, and not DFT, 2 runs (88 to 90 atoms): 2 s each on one shared H100.", "rev-vdW-DF2 relaxation of a slab in our DFT code, 10 runs (88 to 90 atoms): 51 to 265 s each on 16 vCPUs (AMD EPYC, Intel Xeon).", "rev-vdW-DF2 single point on a slab in our DFT code, with a search for lower electronic states, 4 runs (88 to 90 atoms): 33 to 411 s each on 16 vCPUs (AMD EPYC, Intel Xeon).", "a search for a fragment's poses with the learned potential PET-MAD (66 atoms): 117 s on 16 vCPUs (AMD EPYC).", "a search for a fragment's poses among spectators with the learned potential PET-MAD (90 atoms): 274 s on 16 vCPUs (AMD EPYC).", "a search for spectators' places around a held fragment with the learned potential PET-MAD (90 atoms): 145 s on 16 vCPUs (Intel Xeon).", "r²SCAN+rVV10 single point on a slab in our DFT code, with a search for lower electronic states, 2 runs (88 to 90 atoms): 124 to 326 s each on 16 vCPUs (AMD EPYC, Intel Xeon).", "optB88-vdW single point on a slab in our DFT code, with a search for lower electronic states, 2 runs (88 to 90 atoms): 43 to 70 s each on 16 vCPUs (AMD EPYC).", "RPBE single point on a slab in our DFT code, with a search for lower electronic states, 2 runs (88 to 90 atoms): 45 to 139 s each on 16 vCPUs (AMD EPYC, Intel Xeon).", "rev-vdW-DF2 force constants of an adsorbate by finite differences in our DFT code (90 atoms): 205 s on 16 vCPUs (AMD EPYC)."]}